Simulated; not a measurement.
{"property": "binding of a point defect to a dislocation", "host": "AlN", "host_structure": "wurtzite", "dislocation": "threading mixed (a+c) dislocation", "burgers_vector": "1/3⟨11-23⟩, 5.87 Å long", "line": "[0001]", "glide_plane": "{1-100}", "form": "a bonding that the learned potential proposed, split or spread over 8 Å", "defect": "Ti in place of Al", "series": ["Substitutes for Al, and its vacancy, at the threading mixed (a+c) dislocation in AlN, by defect", "Ti in place of Al at the dislocations of AlN, by dislocation"], "definition": "The defect's energy in the perfect crystal less that at its best place found at the core, each over the same cell without it, so that a positive value means attraction. The defect is defined by the atoms added and removed, and may take any shape. The main value has the Fermi level at the middle of each method's own gap, and on each side the charge that HSE06 makes stable there, among those found. The cores' own bands keep their filling.", "cell": "A periodic cell of 672 atoms, 10.0 Å long along the line, has two straight dislocations of opposite sign. Each lies 17 Å from the nearest other, and the cell was strained to cancel its mean stress, except along the line. One dislocation takes the defect.", "method": "Plane-wave PAW DFT in our DFT code, at 0 K, with no vibrations or spin–orbit coupling. Every run has a cutoff of 330 eV (the middle of its fade, and below the program's default for many elements) and Gaussian smearing of 0.01 eV. r²SCAN relaxed the structures, at its own lattice. The values in HSE06 and a dielectric-dependent r²SCAN hybrid (23.6% exact exchange, which is 1/ε∞ in r²SCAN) are single points on those. Each supercell's energy follows our DFT code's search for lower electronic states, magnetic ones included. The reference is a perfect supercell of 672 atoms with the same length along the line. Forces are under 0.02 eV/Å, at the k-point (¼, ¼, ¼). Charged cells have Kumagai and Oba's correction, with r²SCAN's static permittivity (a mean of 8.2), and the two cells are aligned by the potential at the atoms farthest from the cores. A charge counts only where our own test finds its carriers bound to the defect, and not spread through the cell or along a core. A carrier that only a hybrid's own relaxation would trap is missed.", "search": "At the core the learned potential PET-MAD made 65 relaxations, from unlike sites and from random leaps. At each charge of the main search another learned potential relaxed 45 starts. DFT relaxed 13 structures: the lowest of those and some sites picked for their strain or bonding, and at other charges its own lowest. The perfect crystal was searched likewise, with 3 in DFT.", "known_errors": "This kind of calculation missed its small check against measurements. In Si, r²SCAN binds neutral O 44% and neutral B 90% more strongly than measured, and neutral Au 53% more weakly, though measurements average over sites. A weaker check of sites, mostly against images of nitride alloys, passed with 9 of 10: in eight cases in GaN, AlN and diamond (four from one experiment) r²SCAN puts the solute on the observed side of the core, as its size alone would, and in GaN it picks the dislocation that gathers more Al, but not the one that gathers more Mg. Binding energies in other hosts, and the charge levels, are unchecked. In 15 repeats, a cell with 1.8 times the atoms changed r²SCAN's binding by 0.025 eV (3%) on average, and by up to 0.08 eV (20%) for a charged dopant in GaAs. In 5, a longer line changed it by 0.016 eV (1%) on average. In 29 random cases, two searches from different seeds, one twice as wide and neither with exchanges of atoms, gave main values within 0.05 eV in 25. For a vacancy and an interstitial in SiC they differed by 0.6 and 0.7 eV (19 and 66%). In 6 cases the energy at some charge differed by over 0.1 eV, so the other charges and the levels are less sure. On 67 bindings in 14 semiconductors, r²SCAN in VASP differed by 0.024 eV (2%) on average, and at most by 0.18 eV (43%), for Cu in InP. That leaves out five in which VASP ended in another spin state, and those in which it gave no value. In 58 tests of r²SCAN, PBEsol and RPBE on small cells, these settings gave forces within 0.5% of those at 600 eV with the default cores.", "charge": {"at_the_core": 1, "in_the_perfect_crystal": 1}, "binding_energy_eV": {"r²SCAN": 1.07, "HSE06": 1.0, "dielectric-dependent r²SCAN hybrid": 1.0}, "agreement": "All find attraction. They span 0.07 eV, or 7% of their mean size.", "by_charge": {"+1": {"r²SCAN at the core": "3 N at 1.78–1.99 Å, 0.0 μB", "r²SCAN in the perfect crystal": "4 N at 1.91–1.93 Å, 0.0 μB", "binding_eV": {"r²SCAN": 1.07, "HSE06": 1.0}}, "0": {"r²SCAN at the core": "4 N at 1.97–2.22 Å, 1.0 μB", "r²SCAN in the perfect crystal": "4 N at 1.96–2.07 Å, 1.0 μB", "binding_eV": {"r²SCAN": 1.66, "HSE06": 1.39}}, "−1": {"r²SCAN at the core": "4 N at 2.09–2.27 Å, 2.0 μB", "r²SCAN in the perfect crystal": "4 N at 2.07–2.22 Å, 2.0 μB", "binding_eV": {"r²SCAN": 2.94, "HSE06": 2.77}}, "−2": {"r²SCAN at the core": "4 N + 1 Al at 2.12–2.56 Å, 1.0 μB, but not stable while the clean core is neutral, so the core itself may hold these carriers", "r²SCAN in the perfect crystal": "not calculated"}}, "charge_levels": {"about": "Transitions between the charges that count, in eV above the perfect crystal's valence edge, so with no shallow, hydrogen-like ones. HSE06 has only the charges that r²SCAN makes stable, or nearly so, in or near its gap, at the core or in the crystal. The core's are given only within the window in which the clean core stays neutral, as judged by the clean array's bands and by opening or forming a bond to trap two carriers, with like trials of one. Here it's narrowed by a deeper trap, which separate runs found by relaxing a guest's charged form without the guest.", "r²SCAN": {"crystal's_gap": 4.91, "in_the_perfect_crystal": {"+1/0": 3.23, "0/−1": 4.37}, "window": [0.9, 3.23], "at_the_core": {"+1/0": 2.64, "0/−1": 3.09}, "binding_eV_with_the_Fermi_level_at_the_window's_ends": [1.07, 1.8]}, "HSE06": {"crystal's_gap": 5.59, "in_the_perfect_crystal": {"+1/0": 3.54, "0/−1": 4.93}, "window": [1.35, 3.78], "at_the_core": {"+1/0": 3.14, "0/−1": 3.55}, "binding_eV_with_the_Fermi_level_at_the_window's_ends": [1.0, 1.63]}}, "by_place": {"about": "r²SCAN's binding at each unlike place that it relaxed, with the charge 0 there and in the perfect crystal.", "columns": ["x from the core's middle (Å)", "y", "the clean site's volume (% over the crystal's)", "nearest atoms", "binding (eV)"], "rows": [[-0.2, -3.8, 15.1, "4 N at 1.97–2.22 Å", 1.66], [0.1, 4.1, 6.3, "3 N at 1.83–2.08 Å", 1.51], [-1.9, -3.0, 8.5, "4 N at 1.98–2.15 Å", 1.29], [1.5, 5.1, -8.5, "4 N at 1.77–2.03 Å", 0.67], [7.6, -8.5, -0.1, "4 N at 1.96–2.06 Å", 0.04, "between the dislocations"]]}, "structures_in_r²SCAN": {"about": "Of the main states. Atoms are given in Å from the guest, with z along the line, and at the core y normal to {1-100}. The crystal's nearest neighbours are 1.89 Å apart. A Löwdin charge depends on its basis, and suits only a comparison of the two places.", "clean_core": {"period_ang": 4.98, "in_4.98_ang_of_line": {"rings_of_3_4_5_or_7_atoms": {"4": 2}, "atoms_without_their_four_usual_neighbours": {"Al bonded to 3 N": 2, "N bonded to 3 Al": 2}}, "shortest_and_longest_bonds_ang": {"Al–N": [1.78, 2.21]}, "least_and_greatest_bond_angle_deg": [82, 145]}, "at_the_core": {"ang_from_the_core's_middle": 4.0, "side": "the extra half-plane's (compressed)", "clean_site's_Voronoi_volume_percent_over_the_crystal's": 6.3, "clean_site's_neighbours": {"N": 3}, "electron's_potential_energy_at_the_clean_site_over_the_far_atoms'_eV": -0.55, "nearest_atoms": "3 N at 1.78–1.99 Å", "ang_off_its_site": 0.3, "host_atoms_that_moved_over_0.3_bonds": 0, "Lowdin_charge_e": 1.26, "moment_added_to_the_cell_muB": 0.0, "charge_correction_eV": 0.06, "atoms": ["Ti 0.00 0.00 0.00", "N -0.14 0.27 1.76", "N -1.54 1.03 -0.33", "N 1.34 1.12 -0.95", "N 0.80 -2.15 0.52", "Al 1.46 1.09 2.10", "Al -1.45 1.06 -2.22", "Al -1.06 -2.36 1.23", "Al 0.86 -2.38 -1.40", "Al 2.88 0.13 -0.78", "Al -2.94 0.17 0.74", "N 2.83 0.20 1.09", "N -1.01 -2.25 -1.85", "N -2.60 -1.62 0.43", "N -0.11 0.14 -3.11", "Al -1.52 2.82 0.21", "Al 1.49 2.85 -0.27", "Al 2.48 -1.58 1.34", "Al 1.43 1.06 -2.83", "Al -1.47 1.08 2.81", "N 2.46 -1.53 -1.75"]}, "in_the_perfect_crystal": {"nearest_atoms": "4 N at 1.91–1.93 Å", "ang_off_its_site": 0.03, "host_atoms_that_moved_over_0.3_bonds": 0, "Lowdin_charge_e": 1.33, "moment_added_to_the_cell_muB": 0.0, "charge_correction_eV": 0.07, "atoms": ["Ti 0.00 0.00 0.00", "N -1.58 -0.92 -0.56", "N 0.00 1.83 -0.56", "N 1.59 -0.92 -0.56", "N 0.00 0.00 1.93", "N 0.00 0.00 -3.01", "Al -1.57 -0.91 -2.49", "Al 0.00 1.82 -2.49", "Al 1.57 -0.91 -2.49", "Al -1.58 -0.91 2.54", "Al 0.00 1.83 2.54", "Al 1.58 -0.91 2.54", "Al -1.58 2.72 0.05", "Al -3.15 0.01 0.05", "Al 1.59 2.72 0.05", "Al 3.15 0.01 0.05", "Al -1.56 -2.74 0.05", "Al 1.57 -2.74 0.05"]}}, "run_times": ["r²SCAN relaxation of the host alone in the dipole's cell, with a search for lower electronic states, in our DFT code (672 atoms): 486 s on 16 vCPUs (AMD EPYC).", "a search of a defect's sites and shapes, with the learned potential PET-MAD, 2 runs (672 atoms): 261 to 289 s each on 16 vCPUs (AMD EPYC).", "r²SCAN relaxation of the defect in the dipole's cell, with a search for lower electronic states, in our DFT code, 13 runs (672 atoms): 31 to 107 s each on one H100.", "relaxations with a learned potential, and not DFT, 7 runs (672 atoms): 7 to 17 s each on one shared H100.", "r²SCAN relaxation of the host after the guest has left, in the dipole's cell, with a search for lower electronic states, in our DFT code, 5 runs (672 atoms): 23 to 35 s each on one H100.", "HSE06 single point of the defect in the dipole's cell, with a search for lower electronic states, in our DFT code, 5 runs (672 atoms): 47 to 98 s each on one H100.", "HSE06 single point of the host alone in the dipole's cell, with a search for lower electronic states, in our DFT code (672 atoms): 36 s on one H200.", "r²SCAN relaxation of carriers that the clean core traps, in the dipole's cell, with a search for lower electronic states, in our DFT code, 10 runs (672 atoms): 602 to 3,922 s each on 16 vCPUs (AMD EPYC, Intel Xeon).", "HSE06 single point of carriers that the clean core traps, in the dipole's cell, with a search for lower electronic states, in our DFT code, 2 runs (672 atoms): 37 to 50 s each on one H200.", "r²SCAN relaxation of the host after the guest has left, in the dipole's cell, with a search for lower electronic states, in our DFT code (672 atoms): 1,086 s on 16 vCPUs (Intel Xeon).", "HSE06 single point of carriers that the clean core traps, in the dipole's cell, with a search for lower electronic states, in our DFT code, 4 runs (672 atoms): 1,436 to 2,015 s each on 32 vCPUs (Intel Xeon).", "dielectric-dependent r²SCAN hybrid single point of the defect in the dipole's cell, with a search for lower electronic states, in our DFT code (672 atoms): 60 s on one H100.", "dielectric-dependent r²SCAN hybrid single point of the host alone in the dipole's cell, with a search for lower electronic states, in our DFT code (672 atoms): 53 s on one H200.", "r²SCAN relaxation of the host alone in the perfect supercell, with a search for lower electronic states, in our DFT code (672 atoms): 371 s on 16 vCPUs (AMD EPYC).", "r²SCAN relaxation of the defect in the perfect supercell, with a search for lower electronic states, in our DFT code, 3 runs (672 atoms): 30 to 48 s each on one H100.", "HSE06 single point of the defect in the perfect supercell, with a search for lower electronic states, in our DFT code, 3 runs (672 atoms): 61 to 91 s each on one H100.", "HSE06 single point of the host alone in the perfect supercell, with a search for lower electronic states, in our DFT code (672 atoms): 45 s on one H200.", "dielectric-dependent r²SCAN hybrid single point of the defect in the perfect supercell, with a search for lower electronic states, in our DFT code (672 atoms): 57 s on one H100.", "dielectric-dependent r²SCAN hybrid single point of the host alone in the perfect supercell, with a search for lower electronic states, in our DFT code (672 atoms): 54 s on one H200."]}